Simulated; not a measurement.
{"formula": "BaSi(PO4)2", "space_group": "C2/m", "property": "point defect", "of": {"defect": "As on Si's site"}, "method": {"name": "HSE06 supercell at one k-point, with the atoms held where r²SCAN left them after a search in PBEsol, and corrected for its size", "program": "VASP 6.6.1, with our DFT code for the band gap and the permittivities, and pydefect 0.10.1 for the correction", "known_error": "Twenty donors' levels were 0.13 eV from measured ones on average, but the eight deeper than 0.1 eV were 0.3 off and the worst 1.2; it binds localised holes less deeply than our study in r²SCAN, by up to 2 eV in the widest gaps."}, "notes": ["Charges from +1 to −3 were calculated, in a supercell of 96 atoms whose images lie 10.5 Å apart. There, at one mean-value k-point, away from Γ, VASP relaxed 20 defect structures with PBEsol, and then, with r²SCAN, the best at each charge that the defect held. A relaxation stops, often at its first step in the second functional, once it is predicted to gain under 4 meV more in the first or 8 meV in the second, and that gain is counted. One that runs out of steps may have up to 50 meV left. The size correction (after Kumagai and Oba) uses a static permittivity of 7.1 to 9.3 by axis.", "VASP then ran HSE06 on six of the defect's structures and on the perfect cell, with the atoms held. Those are the states that were stable in r²SCAN or might become so, and the hybrid hasn't tested any other charge. The valence-band top is the perfect cell's highest level, moved by r²SCAN's step from its k-point to the true top, and the gap of 7.4 eV is HSE06's by our DFT code.", "Only the nearest neighbours are listed, so longer bonds may be left out.", "The remaining notes are on the crystal's structure and ground state.", "The gap in r²SCAN is typically 20 to 30% too narrow, by our tests."], "caution": "Some of these results are doubtful; see the notes after them.", "values": {"host_band_gap_eV": 7.39, "stable_charges": [1, -1, -3], "further_charges_may_be_stable": true, "transition_levels": [{"charges": "+1/-1", "above_valence_band_eV": 3.62, "below_conduction_band_eV": 3.78}, {"charges": "-1/-3", "above_valence_band_eV": 6.14, "below_conduction_band_eV": 1.26}]}, "structure": {"cell": {"a": 7.902, "b": 4.974, "c": 7.658, "beta": 94.73}, "sites": [["Ba", "2a", 0, 0, 0], ["Si", "2c", 0, 0, 0.5], ["P", "4i", 0.3658, 0, 0.6909], ["O", "4i", 0.2171, 0, 0.5524], ["O", "4i", 0.3203, 0, 0.8793], ["O", "8j", 0.0233, 0.2478, 0.3348]], "relaxed_in": "r²SCAN", "starting_structure": "a calculated one from the Open Quantum Materials Database"}, "ground_state": {"method": "r²SCAN", "program": "our DFT code", "energy_above_hull_meV_per_atom": 0, "magnetic_order": "none"}, "notes_on_the_results": {"notes": ["As the Fermi level rises through the gap, the defect's charge goes from +1 to −1, then −3. (+1/−1) lies 3.62 eV above the valence-band top and 3.78 eV below the conduction-band bottom. It takes more than one electron at once (negative U), and there the charge 0 lies 0.27 eV higher. (−1/−3) lies 6.14 eV above the valence-band top and 1.26 eV below the conduction-band bottom. It takes more than one electron at once, but there the charge −2 lies 0.02 eV higher, so near that a negative U isn't shown.", "Counting from the valence-band top, the study from r²SCAN's energies, in the same gap, has (+1/0) at 3.57 eV; (0/−1) at 3.73 eV; (−1/−2) at 6.07 eV; (−2/−3) at 6.12 eV. That study's energy at a charge of 0 isn't plain r²SCAN's, whose self-interaction tends to spread a carrier. The trapped hole's energy is taken from its orbital, as calculated in the same structure without that carrier.", "At a charge of +1, it has 6 O at 1.78 to 1.82 Å, where Si had 6 O at 1.73 to 1.79 Å. At a charge of −1, it has 6 O at 1.97 to 2.22 Å, where Si had 6 O at 1.73 to 1.79 Å. At a charge of −3, it has 4 O at 2.06 to 2.20 Å, where Si had 6 O at 1.73 to 1.79 Å (of which 2 O are now 3.70 Å away), and 4 O atoms have moved 2.0 Å away from the defect's site.", "With self-interaction taken out, the study in r²SCAN traps a hole 3.73 eV from the valence-band top, at a charge of 0. Methods can differ by half an eV or more on such a carrier, even on one structure.", "At a charge of −3 at least one starting structure didn't settle, or rearranged the whole cell, and is left out.", "HSE06 often makes so wide a gap too narrow, by a few tenths of an eV or, in the widest, by over 2 eV, so levels may lie further from one edge or both than is given, and one just inside the true gap may be missed."]}, "run_times": {"this_property": ["Our DFT code, r²SCAN single point (12 atoms, 64 k-points): 7 s on 4 vCPUs (AMD EPYC).", "Our DFT code, HSE06 single point with band energies (12 atoms, 36 k-points, bands at 2 k-points): 30 s on 16 vCPUs (AMD EPYC).", "Our DFT code, r²SCAN single point with band energies (12 atoms, 147 k-points, bands at 4 k-points): 12 s on 4 vCPUs (AMD EPYC).", "Our DFT code, r²SCAN DFPT Γ-point phonons, permittivity and Born charges with their ground state (12 atoms, 64 k-points, further k-points of its own for the field's response): 18 s on 16 vCPUs (AMD EPYC).", "pydefect, finite-size charge corrections, 33 runs: 2 to 4 s each on 4 vCPUs (AMD EPYC), summing to 90 s.", "Its runs, timed or not, include those on the perfect crystal, and the semilocal search for the defect's structures."]}}